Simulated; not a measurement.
{"formula": "Mg14CrVO16", "space_group": "P4/mmm", "property": "magnetic ground state among collinear orders", "method": {"name": "r²SCAN+U (U = 1 eV on Cr and 1 eV on V)", "program": "dft", "known_error": "On oxides and halides with a U in our tests, it told rightly whether a magnet has a net moment or is an antiferromagnet in 158 of 184, missed measured ordered moments by 0.3 μB on average, and gave an order to 10 of 11 that really have none. Its competing phases and elements may have used any of our builds. Put on one zero, their energies agreed within 0.13 meV per atom in nine of ten, but about one magnetic run in fifty ended in another state."}, "notes": ["The moments are spins alone, and a site's is that within a sphere whose radius is about 0.4 of its atom's shortest bond.", "A label such as O5 counts that element's sites, in the structure's order.", "In our tests on oxides, the gap in r²SCAN with a U missed measured ones by 0.5 eV on average, and was about as often too wide as too narrow."], "caution": "Some of these results are doubtful; see the notes after them.", "structure": {"cell": {"a": 8.494, "c": 4.191}, "sites": [["Mg", "2e", 0, 0.5, 0.5], ["Mg", "4k", 0.2503, 0.2503, 0.5], ["Mg", "4l", 0.2537, 0, 0], ["Mg", "4n", 0.2495, 0.5, 0], ["Cr", "1b", 0, 0, 0.5], ["V", "1d", 0.5, 0.5, 0.5], ["O", "1a", 0, 0, 0], ["O", "1c", 0.5, 0.5, 0], ["O", "2f", 0, 0.5, 0], ["O", "4j", 0.2497, 0.2497, 0], ["O", "4m", 0.2582, 0, 0.5], ["O", "4o", 0.2465, 0.5, 0.5]], "relaxed_in": "r²SCAN+U (U = 1 eV on Cr and 1 eV on V)", "starting_structure": "a calculated one from the Materials Project"}, "values": {"magnetic_order": "antiferromagnetic", "kind_of_order_is_decided_in_this_method": true, "net_moment_μB_per_formula_unit": 0.0, "site_moments_μB": {"Cr": [3.17, -3.17], "V": [2.18, -2.18], "O5": [0.03, -0.03]}, "list_of_orders": [{"order": "the ground state's order (spins opposed in all of the Cr–Cr pairs at 4.20 Å, all of the V–V pairs at 4.20 Å and all of the Cr–V pairs at 6.00 Å)", "energy_meV_per_magnetic_atom": -36}, {"order": "spins opposed in all of the Cr–Cr pairs at 4.20 Å, all of the V–V pairs at 4.20 Å and half of the Cr–V pairs at 6.00 Å", "energy_meV_per_magnetic_atom": -36}, {"order": "spins opposed in all of the Cr–Cr pairs at 4.20 Å, all of the V–V pairs at 4.20 Å and none of the Cr–V pairs at 6.00 Å", "energy_meV_per_magnetic_atom": -36}, {"order": "Cr opposed to V (spins opposed in none of the Cr–Cr pairs at 4.20 Å, none of the V–V pairs at 4.20 Å and all of the Cr–V pairs at 6.00 Å)", "energy_meV_per_magnetic_atom": -0.2}, {"order": "parallel spins", "energy_meV_per_magnetic_atom": 0}]}, "ground_state": {"method": "r²SCAN+U", "program": "dft", "energy_above_hull_meV_per_atom": 45}, "notes_on_the_results": {"notes": ["By their coarse meshes of k-points, the list's energies can be several meV off.", "The lowest calculated mixture of competing phases rests on the fitted energy of Cr, with which that metal's compounds are usually off by 0.1 eV for each of its atoms, and seldom by over 0.3. Alloys and other metal-rich compounds of Cr are left out in r²SCAN+U, and one of them might lower the mixture.", "Spins are opposed in all of the Cr–Cr pairs at 4.19 Å and in all of the V–V pairs at 4.19 Å. The pairs that O bridges at over 140° are Cr–O–Cr at 4.19 Å (180°), all opposed; and V–O–V at 4.19 Å (180°), all opposed.", "This is the lowest state found from eight collinear starts. The list's distances and energies, per Cr or V atom, are from rougher runs with fewer k-points, on the structure relaxed from parallel spins. With the two compared states relaxed and with the full k-points, this state lies 37 meV per Cr or V atom below parallel spins. The list leaves out further states, from −22 up.", "The electrons with a U may settle in several states, and this is the lowest that a search found in this cell. A run that starts from free atoms' orbitals, with high parallel spins, ends instead in a metal. That lies 3 meV per atom above the lowest state that a search of the orbitals finds, with both on a starting guess that a learned potential had relaxed and DFT hadn't."]}}